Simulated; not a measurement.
{"formula": "EuAgAs", "space_group": "P6_3/mmc", "property": "magnetic ordering temperature, exchange couplings and magnons", "method": {"name": "r²SCAN+U (U = 5.4 eV on Eu) linear response, with a classical Monte Carlo", "program": "The DFT code and UppASD 6.0.2"}, "notes": ["These values belong to the calculated collinear order, which may well not be the real one, and another order would have others.", "The spins are turned slightly, with all the electrons free to relax, and the energy is mapped on E = −Σ J e·e over pairs of unit vectors, so a positive J favours parallel spins.", "The model leaves out anisotropy, which can hold a collinear order against a small gain.", "The Curie–Weiss temperature is much rougher than an ordering temperature, and can have the wrong sign where couplings compete.", "A coupling's neighbours are the number of such pairs that an atom of its first site has, on average.", "The remaining notes are on the crystal's structure and ground state.", "r²SCAN can make the volume of a compound of divalent Eu 5% too small.", "r²SCAN can choose the wrong magnetic order in a metal."], "caution": "Some of these results are doubtful; see the notes after them.", "values": {"curie_temperature_K": null, "mean_field_temperature_K": null, "curie_weiss_temperature_K": -3.6, "model_keeps_the_order": false, "magnon_bandwidth_meV": null, "mean_spins_with_what_they_induce_μB": {"Eu": 7.0}, "chief_couplings": [{"pair": "Eu–Eu", "distance_Å": 4.02, "neighbours": 2, "J_meV": 0.38}, {"pair": "Eu–Eu", "distance_Å": 4.52, "neighbours": 6, "J_meV": 0.31}, {"pair": "Eu–Eu", "distance_Å": 6.05, "neighbours": 12, "J_meV": -0.26}, {"pair": "Eu–Eu", "distance_Å": 7.82, "neighbours": 6, "J_meV": -0.14}, {"pair": "Eu–Eu", "distance_Å": 8.79, "neighbours": 12, "J_meV": 0.05}, {"pair": "Eu–Eu", "distance_Å": 11.22, "neighbours": 6, "J_meV": -0.05}, {"pair": "Eu–Eu", "distance_Å": 11.22, "neighbours": 6, "J_meV": 0.0}]}, "structure": {"cell": {"a": 4.515, "c": 8.039}, "sites": [["Eu", "2a", 0, 0, 0], ["Ag", "2c", "1/3", "2/3", 0.25], ["As", "2d", "1/3", "2/3", 0.75]], "relaxed_in": "r²SCAN", "starting_structure": "a measured one from the Crystallography Open Database"}, "measured": ["The measured magnetic order is antiferromagnetic, k = (0, 0, 1/2), at 5 K, by neutron diffraction, on a single crystal (El Gazzah et al., arXiv:2605.16242, 2026).", "The measured Néel temperature is about 11.7 K, by heat capacity, on a single crystal (Kowalczyk et al., arXiv:2609.18354, 2026).", "The measured Weiss temperature is about 8.7 K, along c, from the magnetic susceptibility, on a single crystal (Laha et al., arXiv:2106.04710, 2021).", "The measured Weiss temperature is about 10.4 K, in the basal plane, from the magnetic susceptibility, on a single crystal (Laha et al., arXiv:2106.04710, 2021).", "A real order can be non-collinear, or repeat over a longer distance than any of the few arrangements that are calculated.", "A measured Weiss temperature is the intercept of a fit, and depends on the range that is fitted and on the crystal field as well as on the exchange."], "ground_state": {"method": "r²SCAN", "program": "dft", "energy_above_hull_meV_per_atom": 0, "magnetic_order": "ferromagnetic"}, "notes_on_the_results": {"notes": ["Europium's couplings are weak, so they can be sensitive to the PAW data, to the U, and to the orbitals on which that acts, which here are orthogonalised pseudo-atomic ones.", "In this calculation it is a metal.", "All of one atom's couplings add up to: Eu −0.93 meV. The model fades them out between 12 and 24 Å, and each sum is of the faded ones, though the chief couplings are given whole.", "Cooled in UppASD, the model ends in a spiral or canted state, 1.7 meV per spin below this order. In that state the Eu–Eu pairs at 4.02 Å that are parallel in this order have a mean cosine of −1.00, and the Eu–Eu pairs at 6.05 Å that are parallel in this order have a mean cosine of −0.94.", "In a classical Monte Carlo (UppASD) the cooled state orders at 5.1 K, against 9.4 K in mean field. Since that state isn't the collinear order that was calculated, neither of its temperatures is given as a value. Couplings from small turns may not hold so far from the calculated order, so they suggest only that turning some spins would lower it. In one direction the order has next to no stiffness, so the Monte Carlo's figure depends much on the shape of the sample that was simulated, and isn't given as a value.", "The response is on a k-mesh of 726 points, with a smearing of 0.1 eV.", "A metal's distant couplings converge slowly. In our test on 142 metals of up to 16 atoms, by the force theorem, a k-mesh 1.5 times as fine, with the couplings faded out by 36 Å, changed the mean-field temperature by a median 1%. It changed those stiffnesses and magnon speeds that we would give as values by a median 3%, and one in ten by over 14%, and it reversed the order's stability against small turns in 9 of the metals.", "The remaining notes are on the crystal's structure and ground state.", "r²SCAN puts europium's filled 4f states too high, which often closes a gap, and then makes its magnetic order unreliable. In that functional the crystal's electrons nearly fill whole bands, so the real one may well be a semiconductor."]}, "run_times": {"this_property": ["r²SCAN+U single point (6 atoms, 144 k-points, spin-polarised, light settings): 12 s on 4 vCPUs (AMD EPYC).", "r²SCAN+U single point with exchange couplings (6 atoms, 726 k-points, spin-polarised): 3.9 min on 16 vCPUs (Intel Xeon).", "UppASD, classical Heisenberg Monte Carlo temperature scan with the model's ground state (2 spins and 826 couplings per cell, supercells of some thousands of spins): 19 min on 2 vCPUs (AMD EPYC).", "Together these used 1.7 vCPU-hours."]}}